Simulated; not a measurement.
{"property": "binding energies and charge levels of a defect pair", "host": "wurtzite ZnO", "formula": "ZnO", "space_group": "P6_3mc", "defect": "Mg on a site of Zn next to N on a site of O", "symbol": "Mg_Zn–N_O", "method": "The defects' values and the gaps are calculated by DFT, and not measured. The main ones are the hybrid HSE06's, with PBE0's and r²SCAN's beside them where those were obtained. The program is the DFT code, a plane-wave PAW code, at 420 eV, with one mean-value k-point in each supercell. In every functional the cell is held at r²SCAN's lattice, and the host's sites and the distances between them are r²SCAN's. At each charge r²SCAN relaxed many starts in the small cell (sites, bonds made or broken, spins and random moves), and the best of those in the main cell. HSE06 then relaxed the best few at the charges that might be stable, with further starts where a carrier might settle on one atom. PBE0, whose gap is wider, relaxed HSE06's lowest states again. Charged cells have Kumagai and Oba's correction (Phys. Rev. B 89, 195205), by our own code, with the static permittivity. Band edges are the perfect crystal's in the same functional, a hybrid's from a coarse mesh plus r²SCAN's change to a fine one, and they aren't shifted to the measured gap. As a check of the size, r²SCAN's lowest structures were relaxed again in the large cell. There is no spin–orbit coupling, dispersion term or vibrational energy. Each run's spin is collinear and fixed. Open shells with no net spin were tried only on dangling bonds in a covalent crystal, or where some moments had turned over by themselves. Holes on separate anions were mostly tried only with parallel spins, so their net spin is undecided.", "known_error": "Against 60 measured levels of pairs, most of them in Si and none a deep one in an oxide, this method's HSE06 missed by 0.09 eV on average and by at most 0.42, so close levels or spins may be in the wrong order, and 14 of the 60 came out metastable or at or beyond a band's edge. Against 18 measured binding energies HSE06 missed by 0.21 eV on average and by at most 0.74, nearly always binding too strongly. Other functionals' values weren't checked against measurements. Levels in wide-gap oxides and nitrides are probably less sure, since they move with the share of exact exchange. The large cell moved about 95% of r²SCAN's levels and bindings by 0.09 eV or less, though it tends to move a layered host's further. Searching 61 defects again, with three times the random moves, found a lower state in HSE06 for 5 of them, by 0.2 to 0.5 eV, and at 7 of 183 stable charges.", "definitions": "The two parts are nearest neighbours of their kinds of site, and an interstitial lies beside its partner or on an atom beside it. A binding energy is the separate parts' energy less the pair's, so it's positive where they attract. At a fixed charge the parts share it in the cheapest way that their counted states allow, which may leave a hole (h⁺) or an electron (e⁻) to the crystal. At a given Fermi level each has its own stable charge, and electrons come and go at that level. A neutral defect is the lowest of its neutral state and its charged ones with their carriers given to the crystal, at the band's edge or self-trapped. Each charge has the lowest sites, shape and spin that were found for it, so a level may join states on unlike sites. Levels are thermodynamic. Stable charges, structures and unlabelled values are HSE06's. A level at or just beyond an edge is of a localised state, and may lie inside the real gap, above all where HSE06's is too narrow. Another functional's values are for the same charges, from its own valence band, and may lie outside its own gap. They're left out where no such state was obtained in it, or its lowest isn't counted. A state isn't counted if a carrier has over 30% of its weight spread on the far half of the atoms, so shallow, hydrogen-like levels are missing, and such a donor or acceptor shows as charged across the gap. Nor is one in which the host breaks down at an extreme charge, by joining its anions with more holes than the parts bring or by further atoms leaving their sites, though most that have a milder charge's shape do count, as do most pairs with v_O at +2. Such states weren't searched in full. A state's energy is its cell's less the perfect cell's, with its electrons exchanged at the valence band's top and no reservoir for its atoms. Its nearest atoms are in Å from its middle. An atom's moment is the spin in its share of the cell, which can be a neighbour's dangling bond's. A small v is a vacancy.", "notes_with_values_in_HSE06_unless_they_name_another_method": ["Some of these results are doubtful; see the notes after them."], "band_gap_eV": {"HSE06": 2.53, "PBE0": 3.21, "r2SCAN": 1.24}, "binding_energies": {"at_fixed_charge": [{"reaction": "Mg_Zn(0) + N_O(+3) → Mg_Zn–N_O(+3)", "binding_eV": {"HSE06": -0.19, "PBE0": -0.19, "r2SCAN": -0.14, "r2SCAN_in_the_large_cell": -0.17}}, {"reaction": "Mg_Zn(0) + N_O(0) → Mg_Zn–N_O(0)", "binding_eV": {"HSE06": -0.17, "PBE0": -0.17, "r2SCAN": -0.27, "r2SCAN_in_the_large_cell": -0.27}}, {"reaction": "Mg_Zn(0) + N_O(-1) → Mg_Zn–N_O(-1)", "binding_eV": {"HSE06": -0.34, "PBE0": -0.34, "r2SCAN": -0.35, "r2SCAN_in_the_large_cell": -0.34}}], "by_fermi_level_in_HSE06": [{"fermi_level": "the valence band's top", "reaction": "Mg_Zn(0) + N_O(+3) → Mg_Zn–N_O(+3)", "binding_eV": {"HSE06": -0.19}}, {"fermi_level": "mid-gap", "reaction": "Mg_Zn(0) + N_O(0) → Mg_Zn–N_O(0)", "binding_eV": {"HSE06": -0.17}}, {"fermi_level": "the conduction band's bottom", "reaction": "Mg_Zn(0) + N_O(-1) → Mg_Zn–N_O(-1)", "binding_eV": {"HSE06": -0.34}}], "between_neutral_defects_in_HSE06": {"binding_eV": {"HSE06": -0.17}, "with_their_carriers_in_the_crystal": []}, "further_apart_in_r2SCAN": {"charge": -1, "about": "Some pairings beyond nearest neighbours, on the nearest pair's kinds of site, each relaxed once at its spin, with no search. A negative energy means that it's bound more strongly.", "pairings": [{"sites_apart_Å": 3.23, "energy_above_the_nearest_pair_eV": {"r2SCAN": -0.37}}, {"sites_apart_Å": 3.79, "energy_above_the_nearest_pair_eV": {"r2SCAN": -0.35}}, {"sites_apart_Å": 3.79, "energy_above_the_nearest_pair_eV": {"r2SCAN": -0.34}}, {"sites_apart_Å": 4.57, "energy_above_the_nearest_pair_eV": {"r2SCAN": -0.35}}]}}, "stable_charges_in_HSE06": [3, 0, -1], "charge_transition_levels": [{"transition": "(+3/0)", "above_valence_band_eV": {"HSE06": 0.49, "PBE0": 0.85, "r2SCAN": -0.51, "r2SCAN_in_the_large_cell": -0.52}, "below_conduction_band_in_HSE06_eV": 2.05}, {"transition": "(0/-1)", "above_valence_band_eV": {"HSE06": 1.56, "PBE0": 1.94, "r2SCAN": 0.72, "r2SCAN_in_the_large_cell": 0.71}, "below_conduction_band_in_HSE06_eV": 0.97}], "levels_of_metastable_charges_between": [{"transition": "(+3/+2)", "above_valence_band_eV": {"HSE06": 0.74, "r2SCAN": -0.18}, "below_conduction_band_in_HSE06_eV": 1.79}, {"transition": "(+2/+1)", "above_valence_band_eV": {"HSE06": 0.46}, "below_conduction_band_in_HSE06_eV": 2.07}, {"transition": "(+1/0)", "above_valence_band_eV": {"HSE06": 0.26}, "below_conduction_band_in_HSE06_eV": 2.27}], "parts_alone": {"Mg_Zn": {"stable_charges_in_HSE06": [0], "charge_transition_levels": []}, "N_O": {"stable_charges_in_HSE06": [3, 0, -1], "charge_transition_levels": [{"transition": "(+3/0)", "above_valence_band_eV": {"HSE06": 0.49, "PBE0": 0.86, "r2SCAN": -0.55, "r2SCAN_in_the_large_cell": -0.56}, "below_conduction_band_in_HSE06_eV": 2.04}, {"transition": "(0/-1)", "above_valence_band_eV": {"HSE06": 1.39, "PBE0": 1.76, "r2SCAN": 0.65, "r2SCAN_in_the_large_cell": 0.64}, "below_conduction_band_in_HSE06_eV": 1.14}], "levels_of_metastable_charges_between": [{"transition": "(+3/+2)", "above_valence_band_eV": {"HSE06": 0.79, "PBE0": 1.16}, "below_conduction_band_in_HSE06_eV": 1.74}, {"transition": "(+2/+1)", "above_valence_band_eV": {"HSE06": 0.33, "PBE0": 0.7}, "below_conduction_band_in_HSE06_eV": 2.2}, {"transition": "(+1/0)", "above_valence_band_eV": {"HSE06": 0.35, "PBE0": 0.72, "r2SCAN": -0.1, "r2SCAN_in_the_large_cell": -0.1}, "below_conduction_band_in_HSE06_eV": 2.18}]}}, "states": [{"method": "HSE06", "charge": 5, "stable_for_fermi_levels_eV": null, "net_spin_μB": 0, "structure": "One Mg lies between the sites, with 6 O at 1.98 to 2.26 Å, 2 Zn at 2.42 to 2.66 Å and 1 N at 2.56 Å. One N lies between the sites, with 2 O at 1.24 to 1.26 Å. A 4-fold site of Zn is empty, 1.80 Å from the Mg and 1.05 Å from the N. A 4-fold site of O is empty, 3.77 Å from the Mg and 1.66 Å from the N. The two empty sites are 1.97 Å apart. Those two atoms are 2.56 Å apart. Of the host's other atoms, these have drawn apart: Zn–O from 1.97 to 3.09 Å, Zn–O from 1.97 to 2.62 Å, O–Zn from 1.97 to 2.79 Å, Zn–O from 1.97 to 3.23 Å and Zn–O from 1.98 to 2.72 Å.", "energy_eV": {"HSE06": 1577.468}, "of_which_Kumagai_Oba_correction_eV": 3.93}, {"method": "HSE06", "charge": 4, "stable_for_fermi_levels_eV": null, "net_spin_μB": 1, "structure": "One O lies between the sites, with 1 N at 1.32 Å, 1 Mg at 2.01 Å, 1 Zn at 2.14 Å and 1 O at 2.20 Å. One Mg lies 0.92 Å from a 4-fold site of Zn, with 4 O at 1.88 to 2.01 Å, 1 N at 2.33 Å and 1 Zn at 2.67 Å. One N lies between the sites, with 2 O at 1.32 to 1.38 Å, 1 Zn at 2.06 Å and 1 Mg at 2.33 Å. A 4-fold site of O is empty, 1.92 Å from the O, 1.90 Å from the Mg and 2.97 Å from the N. A 4-fold site of O is empty, 1.29 Å from the O, 2.88 Å from the Mg and 1.15 Å from the N. The two empty sites are 3.21 Å apart. Of the host's other atoms, these have drawn apart: O–Zn from 1.98 to 3.27 Å and O–Zn from 1.98 to 2.85 Å. Its largest moments, in μB, are 0.63 on N, 0.21 on O and 0.10 on O.", "energy_eV": {"HSE06": 1577.477}, "of_which_Kumagai_Oba_correction_eV": 2.56}, {"method": "HSE06", "charge": 3, "stable_for_fermi_levels_eV": [0.0, 0.49], "net_spin_μB": 2, "structure": "One O lies between the sites, with 1 N at 1.24 Å, 1 Mg at 2.00 Å, 5 Zn at 2.51 to 3.12 Å and 4 O at 2.91 to 2.97 Å. One Mg lies 0.97 Å from a 4-fold site of Zn, with 4 O at 1.89 to 2.03 Å and 2 Zn at 2.68 Å. One N lies on a 4-fold site of O, with 1 O at 1.24 Å and 3 Zn at 2.27 to 2.28 Å. A 4-fold site of O is empty, 1.83 Å from the O, 2.19 Å from the Mg and 3.05 Å from the N. Its largest moments, in μB, are 1.13 on N and 0.62 on O.", "energy_eV": {"HSE06": 1577.119}, "of_which_Kumagai_Oba_correction_eV": 1.445, "nearest_atoms": ["O 0.00 -0.11 0.51", "Mg 0.00 0.91 -1.21", "N 0.00 0.46 1.61", "O -1.73 1.64 -1.04", "O 1.73 1.64 -1.04", "O 0.00 0.63 -3.22", "Zn 1.77 1.63 2.39", "Zn -1.78 1.63 2.38", "Zn 0.00 -1.64 2.50", "Zn 1.98 -2.41 -0.13", "Zn -1.98 -2.41 -0.13", "Zn 0.00 -1.28 -3.52", "Zn 1.81 1.66 -3.04", "Zn -1.81 1.66 -3.04"], "next_state_found": {"method": "HSE06", "higher_by_eV": {"HSE06": 0.02}, "net_spin_μB": 2, "structure": "One Mg lies 0.96 Å from a 4-fold site of Zn, with 4 O at 1.88 to 2.12 Å, 1 N at 2.20 Å and 2 Zn at 2.68 Å. One N lies 0.60 Å from a 4-fold site of O, with 1 O at 1.24 Å, 1 Mg at 2.20 Å and 2 Zn at 2.21 Å. One O lies between the sites, with 1 N at 1.24 Å, 1 Mg at 2.12 Å, 3 Zn at 2.36 to 2.88 Å and 4 O at 2.85 to 3.03 Å. A 4-fold site of O is empty, 2.91 Å from the Mg, 2.67 Å from the N and 1.43 Å from the O. Its largest moments, in μB, are 1.10 on N and 0.66 on O."}}, {"method": "HSE06", "charge": 2, "stable_for_fermi_levels_eV": null, "net_spin_μB": 1, "structure": "One Mg lies 0.83 Å from a 4-fold site of Zn, with 4 O at 1.90 to 2.19 Å, 1 N at 2.10 Å and 2 Zn at 2.74 Å. One N lies 0.34 Å from a 4-fold site of O, with 1 O at 1.37 Å, 2 Zn at 2.07 to 2.08 Å and 1 Mg at 2.10 Å. One O lies between the sites, with 1 N at 1.37 Å, 1 Mg at 1.97 Å and 3 Zn at 2.13 to 2.71 Å. A 4-fold site of O is empty, 2.79 Å from the Mg, 2.91 Å from the N and 1.54 Å from the O. Its largest moments, in μB, are 0.50 on N and 0.36 on O.", "energy_eV": {"HSE06": 1577.863}, "of_which_Kumagai_Oba_correction_eV": 0.638}, {"method": "HSE06", "charge": 1, "stable_for_fermi_levels_eV": null, "net_spin_μB": 2, "structure": "One N lies on a 4-fold site of O, with 3 Zn at 2.01 to 2.17 Å and 1 Mg at 2.36 Å. One Mg lies on a 4-fold site of Zn, with 3 O at 1.91 Å and 1 N at 2.36 Å. Those two atoms are 2.36 Å apart. Its largest moments, in μB, are 1.48 on N.", "energy_eV": {"HSE06": 1578.319}, "of_which_Kumagai_Oba_correction_eV": 0.171}, {"method": "HSE06", "charge": 0, "stable_for_fermi_levels_eV": [0.49, 1.56], "net_spin_μB": 1, "structure": "One N lies on a 4-fold site of O, with 3 Zn at 1.95 to 1.96 Å and 1 Mg at 2.15 Å. One Mg lies on a 4-fold site of Zn, with 3 O at 1.94 Å and 1 N at 2.15 Å. Those two atoms are 2.15 Å apart. Its largest moments, in μB, are 0.78 on N.", "energy_eV": {"HSE06": 1578.576}, "of_which_Kumagai_Oba_correction_eV": 0, "nearest_atoms": ["N 0.01 0.00 1.07", "Mg -0.01 0.00 -1.07", "O -1.61 -0.94 -1.63", "O 0.00 1.86 -1.63", "O 1.61 -0.93 -1.62", "Zn 1.64 -0.94 1.59", "Zn 0.01 1.89 1.57", "Zn -1.63 -0.95 1.56"]}, {"method": "HSE06", "charge": -1, "stable_for_fermi_levels_eV": [1.56, 2.53], "net_spin_μB": 0, "structure": "One N lies on a 4-fold site of O, with 3 Zn at 1.90 Å and 1 Mg at 1.98 Å. One Mg lies on a 4-fold site of Zn, with 1 N at 1.98 Å and 3 O at 1.98 Å. Those two atoms are 1.98 Å apart.", "energy_eV": {"HSE06": 1580.136}, "of_which_Kumagai_Oba_correction_eV": 0.2, "nearest_atoms": ["N 0.00 0.00 0.99", "Mg 0.00 0.00 -0.99", "Zn 0.00 1.79 1.61", "Zn -1.55 -0.90 1.61", "Zn 1.55 -0.90 1.61", "O 0.00 1.87 -1.64", "O 1.62 -0.94 -1.64", "O -1.62 -0.94 -1.64"]}], "search": {"charges_tried": [-3, -2, -1, 0, 1, 2, 3, 4, 5, 6, 7], "r2SCAN_relaxations_in_the_small_cell": 532, "r2SCAN_relaxations_in_the_main_cell": 60, "HSE06_relaxations": 30}, "host_crystal": {"lattice": "relaxed in r²SCAN", "primitive_cell_Å": ["3.2351 0.0000 0.0000", "-1.6176 2.8017 0.0000", "0.0000 0.0000 5.2112"], "atoms_Å": ["Zn 0.0000 1.8678 5.2096", "Zn 1.6176 0.9339 2.6040", "O 0.0000 1.8678 1.9767", "O 1.6176 0.9339 4.5823"], "static_permittivity_in_r2SCAN_xx_yy_zz": [8.8, 8.8, 9.7], "supercells": {"small": {"atoms": 72, "nearest_image_Å": 10}, "main": {"atoms": 140, "nearest_image_Å": 12.4, "matrix": [[2, 4, -1], [1, -3, -1], [-4, -3, -1]], "k_point": [0.23, -0.23, 0.25]}, "large": {"atoms": 280, "nearest_image_Å": 16}}}, "notes_on_the_results": {"notes_with_values_in_HSE06_unless_they_name_another_method": ["Mg_Zn–N_O(+3) has more of the host's atoms off their sites than at -1, so its further carriers may be held by the rearranged host as much as by the defect.", "N_O(+3) has more of the host's atoms off their sites than at -1, so its further carriers may be held by the rearranged host as much as by the defect."]}, "run_times": ["search of many r²SCAN relaxations, four at a time, in the small cell, 13 runs (72 atoms): 306 to 2,448 s each on 16 vCPUs (AMD EPYC, Intel Xeon).", "r²SCAN relaxation, in the main cell, 66 runs: 40 to 354 s each on 8 vCPUs (AMD EPYC, Intel Xeon).", "HSE06 band edges, in the primitive cell (4 atoms): 8 s on 32 vCPUs (AMD EPYC).", "r²SCAN band edges, in the primitive cell, 2 runs (4 atoms): 5 to 10 s each on 32 vCPUs (AMD EPYC).", "HSE06 relaxation, in the main cell, 31 runs: 5 to 26 s each on one H100.", "r²SCAN relaxation, in the large cell: 57 s on 32 vCPUs (AMD EPYC).", "r²SCAN relaxation, in the large cell, 4 runs: 5 to 10 s each on one H100.", "PBE0 relaxation, in the main cell, 5 runs: 5 to 10 s each on one H100.", "PBE0 band edges, in the primitive cell (4 atoms): 7 s on 32 vCPUs (AMD EPYC)."]}